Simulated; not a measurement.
{"formula": "Fe8Co2Ga", "space_group": "C2/m", "property": "magnetic ground state among collinear orders", "method": {"name": "r²SCAN", "program": "dft", "known_error": "On metals of V to Ni other than oxides and halides in our tests, it told rightly whether a magnet has a net moment or is an antiferromagnet in 82 of 96, made strong magnets' net moments 14% too large on average, and gave moments to 13 of 22 that have no magnetic order. Its competing phases and elements may have used one too. Put on one zero, their energies agreed within 0.13 meV per atom in nine of ten, but about one magnetic run in fifty ended in another state."}, "notes": ["The moments are spins alone, and a site's is that within a sphere whose radius is about 0.4 of its atom's shortest bond.", "A label such as Fe1 counts that element's sites, in the structure's order.", "Moments that are too large can reverse the polarisation's sign, as they do in iron.", "r²SCAN puts the magnetic metals Cr, Fe and Co too low in energy beside many of their compounds, so one that has been made can seem unstable, most of all where that element is among its competing phases.", "In our tests r²SCAN made most magnetic metals' net moments too large, a few by over half. A weak moment can be several times too large, and even a large one may not be real."], "caution": "Some of these results are doubtful; see the notes after them.", "values": {"magnetic_order": "ferromagnetic", "kind_of_order_is_decided_in_this_method": true, "net_moment_μB_per_formula_unit": 24.93, "magnetisation_T": 2.24, "site_moments_μB": {"Fe1": 2.82, "Fe2": 2.84, "Fe3": 2.78, "Fe4": 2.72, "Co": 2.0, "Ga": -0.12}, "spin_polarisation_at_fermi_level_percent": -32, "list_of_orders": [{"order": "parallel spins", "energy_meV_per_magnetic_atom": 0}, {"order": "spins opposed in none of the Co–Fe3 pairs at 2.43 Å, none of the Co–Co pairs at 2.46 Å, none of the Fe2–Fe4 pairs at 2.47 Å, half of the Fe1–Fe4 pairs at 2.48 Å and none of the Fe2–Fe3 pairs at 2.49 Å", "energy_meV_per_magnetic_atom": 86}, {"order": "spins opposed in none of the Co–Fe3 pairs at 2.43 Å, none of the Co–Co pairs at 2.46 Å, none of the Fe2–Fe4 pairs at 2.47 Å, none of the Fe1–Fe4 pairs at 2.48 Å and all of the Fe2–Fe3 pairs at 2.49 Å", "energy_meV_per_magnetic_atom": 111}, {"order": "spins opposed in all of the Co–Fe3 pairs at 2.43 Å, all of the Co–Co pairs at 2.46 Å, none of the Fe2–Fe4 pairs at 2.47 Å, none of the Fe1–Fe4 pairs at 2.48 Å and none of the Fe2–Fe3 pairs at 2.49 Å", "energy_meV_per_magnetic_atom": 172}, {"order": "Co opposed to Fe (spins opposed in all of the Co–Fe3 pairs at 2.43 Å, none of the Co–Co pairs at 2.46 Å, none of the Fe2–Fe4 pairs at 2.47 Å, none of the Fe1–Fe4 pairs at 2.48 Å and none of the Fe2–Fe3 pairs at 2.49 Å) (1.2 μB on Co)", "energy_meV_per_magnetic_atom": 236}]}, "structure": {"cell": {"a": 14.62, "b": 2.889, "c": 6.374, "beta": 105.85}, "sites": [["Fe", "4i", 0.0921, 0, 0.4491], ["Fe", "4i", 0.1817, 0, 0.9019], ["Fe", "4i", 0.3582, 0, 0.817], ["Fe", "4i", 0.4541, 0, 0.2804], ["Co", "4i", 0.2729, 0, 0.3661], ["Ga", "2a", 0, 0, 0]], "relaxed_in": "r²SCAN", "starting_structure": "a calculated one from the Alexandria database"}, "ground_state": {"method": "r²SCAN", "program": "dft", "energy_above_hull_meV_per_atom": 45}, "notes_on_the_results": {"notes": ["By their coarse meshes of k-points, the list's energies can be several meV off.", "The polarisation is averaged over about 0.1 eV, and is negative since it favours the minority spin.", "This is the lowest state found from 47 collinear starts. The list's distances and energies, per Fe or Co atom, are from rougher runs with fewer k-points, on the structure relaxed from parallel spins. With the two compared states relaxed and with the full k-points, the best other state lies 78 meV per Fe or Co atom higher. The list leaves out further states, from +125 up."]}}